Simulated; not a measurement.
{"material": "amorphous Nb₀.₉Hf₀.₁O₂.₄₅ on 4H-SiC", "family": "amorphous insulators on GaN and silicon carbide", "design": {"channel": "4H-SiC", "host": "Nb", "guest": "Hf", "share": 0.1, "nitrogen": 0}, "what": "one cell of amorphous Nb₀.₉Hf₀.₁O₂.₄₅", "formula": "Hf3Nb26O71", "method": "Quenched from the melt with the learned potential PET-MAD, which also gave the vibrations, and relaxed with its cell in r²SCAN (our DFT code). The gap with vibrations is from one snapshot, so its difference from the gap at rest is noisy. A gap is at Γ. It passes over one filled level for every 20 anions, and up to as many empty ones that are spread over fewer than ten atoms. Our DFT code is version 0.2.0, and VASP is version 6.6.1, in our patched build r10. PET-MAD gives forces in two ways, as the gradient of its energy and by a quicker direct prediction, which needn't agree with it. This cell was quenched with the gradient, and the glasses in the method's own check against measurements with the direct forces. The optical permittivity is from r²SCAN in VASP.", "check_against_measurements": {"summary": "Barriers for holes were compared with 18 photoemission values from three groups, mostly of simple oxides on GaN. A change of insulator within one group's values was 0.63 eV off, against 1.03 eV for predicting no change, but among the metal oxides alone it was hardly better than predicting no change. Barriers for electrons failed the same check (1.6 eV off, no better than no change), and oxynitrides, the interface's own dipole and the other properties are unchecked.", "properties": {"barrier for holes": {"bar": "missed, with an error in a change of 0.63 eV, where 0.5 was allowed and predicting no change gives 1.03", "least_change_taken_as_resolved": "0.65 eV"}}, "failed": {"barrier for electrons": "an error in a change of 1.63 eV, against a bar of 0.50 and 1.60 for predicting no change"}}, "known_limit": "Against 12 measured cases on GaN and SiC, ten of this method's conduction edges were within about 0.8 eV, as often high as low. MgO's was about 3 eV too low, and that of an oxide of Al and Ti 1.5 eV too high. So a change in the barrier for electrons between insulators was no better than predicting none.", "caveats": ["By our own rule, a cell is partly crystallised if its cations' strongest Bragg peak is over half a perfect crystal's. Glassy ones have 0.15 to 0.4 of it, and some lie between.", "The hybrid's gaps of these glasses can miss those of real films by about 2 eV either way. Silica's is 9.9 eV against a measured 8.9 (Afanas'ev and Stesmans, 2000), and MgO's barriers on GaN are 2.3 eV for holes and 0.1 for electrons, against a measured 1.2 and 2.8 (Supardan and colleagues, 2019)."], "quench_ps": 13.8, "partly_crystallised": false, "density_g_cm3": 4.042, "optical_permittivity_zz": 4.066, "gap_ev": {"r2scan": 3.405, "hse06": 4.423, "dielectric_dependent_pbe0": 5.148, "dielectric_dependent_pbe0_with_vibrations": 4.943}, "cations": {"Hf": {"anions_around": 6.333, "median_bond_angstrom": 2.093}, "Nb": {"anions_around": 5.269, "median_bond_angstrom": 1.939}}, "largest_force_left_ev_angstrom": 0.033, "structure_from_learned_potential": {"lattice_angstrom": [[12.009, 0.0, 0.0], [0.0, 12.009, 0.0], [0.0, 0.0, 12.009]], "sites_fractional": [["O", 0.852, 0.34, 0.7487], ["O", 0.5452, 0.7232, 0.9773], ["O", 0.7103, 0.9276, 0.9246], ["Hf", 0.7832, 0.9725, 0.0752], ["Nb", 0.742, 0.4579, 0.3665], ["O", 0.7654, 0.6158, 0.413], ["O", 0.0662, 0.0404, 0.6187], ["Nb", 0.5883, 0.1957, 0.0004], ["O", 0.7389, 0.5774, 0.007], ["O", 0.3747, 0.9403, 0.6503], ["Nb", 0.1136, 0.495, 0.3997], ["O", 0.4033, 0.1317, 0.2397], ["O", 0.2576, 0.1322, 0.499], ["Nb", 0.129, 0.6436, 0.7869], ["O", 0.9731, 0.811, 0.3045], ["O", 0.4928, 0.8053, 0.544], ["O", 0.0797, 0.2914, 0.7181], ["O", 0.0937, 0.3901, 0.2965], ["O", 0.4183, 0.9049, 0.1051], ["O", 0.1768, 0.7525, 0.2094], ["Nb", 0.3324, 0.7939, 0.1853], ["Nb", 0.169, 0.4079, 0.6685], ["O", 0.101, 0.9826, 0.373], ["O", 0.8736, 0.9061, 0.7426], ["O", 0.0382, 0.1752, 0.1686], ["O", 0.4819, 0.2971, 0.8969], ["O", 0.7743, 0.8018, 0.0837], ["O", 0.6295, 0.1163, 0.3323], ["Nb", 0.4016, 0.6671, 0.9233], ["O", 0.4029, 0.7497, 0.311], ["Nb", 0.458, 0.39, 0.7859], ["O", 0.281, 0.7756, 0.4981], ["Nb", 0.7496, 0.4405, 0.681], ["O", 0.0752, 0.0179, 0.8725], ["Hf", 0.8515, 0.7349, 0.7034], ["Nb", 0.5151, 0.9684, 0.5752], ["Nb", 0.0533, 0.1057, 0.0309], ["O", 0.9881, 0.7038, 0.7992], ["O", 0.216, 0.0903, 0.0511], ["Nb", 0.6366, 0.7543, 0.4701], ["O", 0.9035, 0.4367, 0.9501], ["O", 0.4597, 0.2985, 0.6493], ["Nb", 0.5373, 0.231, 0.2895], ["Nb", 0.3781, 0.242, 0.526], ["Nb", 0.3314, 0.7877, 0.6541], ["Nb", 0.9516, 0.2657, 0.2761], ["O", 0.7623, 0.8192, 0.3818], ["O", 0.8757, 0.3915, 0.3672], ["O", 0.0371, 0.2111, 0.4182], ["O", 0.8165, 0.9706, 0.2366], ["O", 0.2345, 0.6482, 0.8993], ["O", 0.6519, 0.1507, 0.8637], ["O", 0.0703, 0.4343, 0.5321], ["O", 0.6678, 0.0934, 0.0836], ["O", 0.6937, 0.3313, 0.0071], ["O", 0.0337, 0.2401, 0.9402], ["O", 0.9326, 0.7544, 0.5481], ["Nb", 0.3768, 0.6572, 0.4539], ["Nb", 0.7004, 0.7235, 0.9733], ["O", 0.6211, 0.9862, 0.683], ["O", 0.077, 0.4771, 0.8133], ["Nb", 0.7507, 0.0077, 0.3708], ["O", 0.4753, 0.107, 0.5222], ["O", 0.7074, 0.7444, 0.6004], ["O", 0.256, 0.9428, 0.2223], ["O", 0.8435, 0.172, 0.3054], ["O", 0.7225, 0.4176, 0.5352], ["O", 0.0029, 0.6029, 0.3731], ["O", 0.4437, 0.5297, 0.8774], ["O", 0.6094, 0.446, 0.7492], ["O", 0.8407, 0.0286, 0.4822], ["O", 0.9022, 0.0598, 0.0074], ["O", 0.7435, 0.7288, 0.8269], ["O", 0.7382, 0.49, 0.211], ["O", 0.8929, 0.3477, 0.1505], ["O", 0.2681, 0.5542, 0.4016], ["O", 0.2993, 0.4021, 0.7623], ["O", 0.8307, 0.5677, 0.6849], ["Nb", 0.7884, 0.432, 0.0669], ["Nb", 0.9863, 0.0178, 0.7518], ["O", 0.6133, 0.9289, 0.448], ["O", 0.1726, 0.5727, 0.6557], ["O", 0.4508, 0.114, 0.014], ["O", 0.5431, 0.2761, 0.1457], ["Nb", 0.0987, 0.8866, 0.2399], ["O", 0.0504, 0.9473, 0.1124], ["Nb", 0.9805, 0.3523, 0.844], ["Nb", 0.8964, 0.7204, 0.4062], ["O", 0.5401, 0.631, 0.4309], ["Hf", 0.7323, 0.0237, 0.799], ["O", 0.4246, 0.2963, 0.393], ["O", 0.3556, 0.6832, 0.0775], ["O", 0.3861, 0.6337, 0.6078], ["O", 0.4046, 0.7604, 0.7989], ["Nb", 0.3525, 0.0508, 0.1202], ["O", 0.6285, 0.3504, 0.3465], ["O", 0.2627, 0.3448, 0.5551], ["O", 0.1915, 0.7816, 0.7195], ["Nb", 0.1102, 0.094, 0.4765], ["O", 0.8759, 0.1188, 0.7744]]}, "structure_after_r2scan": {"lattice_angstrom": [[11.636, -0.373, -0.512], [-0.373, 11.812, -0.104], [-0.512, -0.104, 12.251]], "sites_fractional": [["O", 0.8309, 0.351, 0.7192], ["O", 0.565, 0.7214, 0.9823], ["O", 0.7173, 0.93, 0.9577], ["Hf", 0.8044, 0.9858, 0.1073], ["Nb", 0.7389, 0.4347, 0.3659], ["O", 0.8229, 0.5717, 0.4228], ["O", 0.063, 0.018, 0.6188], ["Nb", 0.5822, 0.1935, 0.0135], ["O", 0.7687, 0.5923, 0.0156], ["O", 0.4185, 0.9685, 0.6688], ["Nb", 0.1293, 0.4731, 0.4514], ["O", 0.4196, 0.0847, 0.2478], ["O", 0.2325, 0.1164, 0.5137], ["Nb", 0.1467, 0.662, 0.7417], ["O", 0.9801, 0.7735, 0.3003], ["O", 0.4991, 0.8562, 0.5328], ["O", 0.0675, 0.2314, 0.7151], ["O", 0.0818, 0.3962, 0.3218], ["O", 0.387, 0.8714, 0.0831], ["O", 0.1334, 0.7351, 0.1479], ["Nb", 0.2974, 0.7552, 0.1578], ["Nb", 0.1371, 0.3734, 0.6782], ["O", 0.0997, 0.9573, 0.3647], ["O", 0.8818, 0.9447, 0.7538], ["O", 0.0577, 0.1987, 0.1617], ["O", 0.4702, 0.2825, 0.8958], ["O", 0.8099, 0.8127, 0.1051], ["O", 0.6471, 0.1657, 0.3453], ["Nb", 0.4151, 0.6642, 0.9158], ["O", 0.3593, 0.7135, 0.2905], ["Nb", 0.4463, 0.374, 0.785], ["O", 0.2905, 0.778, 0.4949], ["Nb", 0.7289, 0.4548, 0.6673], ["O", 0.0863, 0.0374, 0.8738], ["Hf", 0.8613, 0.7626, 0.7111], ["Nb", 0.5435, 0.0132, 0.5821], ["Nb", 0.0549, 0.1205, 0.0251], ["O", 0.0079, 0.7071, 0.7828], ["O", 0.209, 0.0748, 0.0647], ["Nb", 0.6515, 0.8014, 0.4733], ["O", 0.8732, 0.401, 0.9413], ["O", 0.4273, 0.2793, 0.6547], ["Nb", 0.5085, 0.2351, 0.2951], ["Nb", 0.3427, 0.2349, 0.5174], ["Nb", 0.3752, 0.8085, 0.6484], ["Nb", 0.9693, 0.2702, 0.2628], ["O", 0.7799, 0.7856, 0.397], ["O", 0.843, 0.3274, 0.355], ["O", 0.0453, 0.196, 0.3953], ["O", 0.7263, 0.9479, 0.2513], ["O", 0.2443, 0.6444, 0.8628], ["O", 0.6567, 0.1594, 0.8883], ["O", 0.0322, 0.3952, 0.5464], ["O", 0.6777, 0.1066, 0.0961], ["O", 0.6655, 0.349, 0.0319], ["O", 0.0544, 0.2521, 0.9461], ["O", 0.9492, 0.7637, 0.565], ["Nb", 0.3823, 0.6672, 0.451], ["Nb", 0.7267, 0.7454, 0.984], ["O", 0.6574, 0.0335, 0.6964], ["O", 0.0501, 0.4415, 0.7914], ["Nb", 0.7614, 0.0568, 0.3547], ["O", 0.4826, 0.1337, 0.5091], ["O", 0.7127, 0.7849, 0.6111], ["O", 0.2437, 0.9106, 0.2167], ["O", 0.8621, 0.1282, 0.2475], ["O", 0.6984, 0.4174, 0.5228], ["O", 0.0561, 0.6066, 0.431], ["O", 0.4467, 0.5262, 0.8668], ["O", 0.5946, 0.4382, 0.741], ["O", 0.8946, 0.0397, 0.4529], ["O", 0.8913, 0.0804, 0.9932], ["O", 0.7805, 0.7511, 0.848], ["O", 0.7463, 0.489, 0.2181], ["O", 0.9066, 0.3648, 0.1524], ["O", 0.2887, 0.5345, 0.4314], ["O", 0.2796, 0.3839, 0.7635], ["O", 0.8036, 0.5944, 0.6817], ["Nb", 0.7858, 0.4469, 0.0766], ["Nb", 0.0042, 0.0655, 0.7476], ["O", 0.6561, 0.9733, 0.4643], ["O", 0.1666, 0.5479, 0.6379], ["O", 0.4455, 0.0895, 0.0183], ["O", 0.5084, 0.2642, 0.1523], ["Nb", 0.0809, 0.8683, 0.2243], ["O", 0.9976, 0.9625, 0.1337], ["Nb", 0.9458, 0.3282, 0.8407], ["Nb", 0.9225, 0.7025, 0.4269], ["O", 0.5499, 0.6759, 0.4246], ["Hf", 0.7565, 0.0425, 0.8411], ["O", 0.378, 0.2769, 0.3765], ["O", 0.3493, 0.6522, 0.0565], ["O", 0.4299, 0.6635, 0.6066], ["O", 0.422, 0.7698, 0.7987], ["Nb", 0.3518, 0.0218, 0.1184], ["O", 0.5835, 0.3829, 0.3348], ["O", 0.2368, 0.3502, 0.5447], ["O", 0.2174, 0.7926, 0.6884], ["Nb", 0.0663, 0.0626, 0.4653], ["O", 0.8829, 0.161, 0.7958]]}, "run_times": ["r²SCAN and HSE06 on the channel's crystal in our DFT code (8 atoms): 8 s on 16 vCPUs (Intel Xeon).", "melt and quench of the insulator on the channel with PET-MAD, 10 runs (273 atoms): 1,154 to 2,070 s each on 16 vCPUs (AMD EPYC).", "r²SCAN relaxation of the stack in our DFT code, 10 runs (369 atoms): 329 to 672 s each on 16 vCPUs (AMD EPYC, Intel Xeon).", "melt, quench and vibrations of the glass with PET-MAD, on its energy's gradient, 6 runs (100 atoms): 2,597 to 3,628 s each on 4 vCPUs (AMD EPYC, Intel Xeon).", "r²SCAN relaxation of the glass in our DFT code, 6 runs (100 atoms): 145 to 1,783 s each on 16 vCPUs (AMD EPYC, Intel Xeon).", "levels of the glass in our DFT code, once with HSE06 and twice with dielectric-dependent PBE0, 6 runs (100 atoms): 257 to 800 s each on 16 vCPUs (AMD EPYC, Intel Xeon)."]}